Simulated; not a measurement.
{"formula": "GaP", "space_group": "F-43m", "property": "a dopant's or impurity's charge states, levels and formation energy", "of": {"defect": "Co on Ga's site"}, "series": ["Guests on Ga's site in GaP (F-43m)", "Co on Ga's site in different crystals"], "results": {"r²SCAN": {"method": {"name": "r²SCAN supercell at one k-point, searched from several starting structures in PBEsol, corrected for its size, and set against HSE06's band edges, with the energies of the states that are stable or nearly so from a larger supercell of 128 atoms", "program": "VASP 6.6.1 for the supercells and the alignment of the band edges, and our DFT code for the host's permittivities, gap in HSE06 and competing phases, with our own scripts for the search, the relaxations and the size correction", "known_error": "As it's run here, against 45 measured levels of 3d metals on a site (19 in Si or Ge), this method was 0.21 eV off on average, or 17% of the gap (101% at worst), and mostly too high, where guessing mid-gap is 24% off. Any that it didn't find in the gap (8) count as at its edge. That missed our pass mark, since it often mistook the change from one guest to another. As it's run here, 30 levels of 3d metals were 0.19 eV from measured ones on average, or 22% of their mean depth, and mostly too high. Any that it didn't find in the gap (1) count as at its edge. The tests of the method as it's run here weren't blind: the calculation, and our rules for which values count, were refined after results on those cases had been seen, though nothing was fitted to them. With earlier builds and no larger supercell, a blind test passed our mark on 28 levels of Ti to Cu, nearly all in tetrahedral semiconductors, whose depths were 0.18 eV from measured ones on average (21% of the mean depth), though both in gaps of over 3.5 eV were 0.8 eV too high. Formation energies were checked only for 8 interstitial 3d metals in Si, and were 0.43 eV (16%) from measured ones on average, and mostly too low.", "formation_energies": "They are VASP's, all lowered by 0.02 eV, which is our DFT code's difference from it on single points at a charge of −1, each with its own elements. That is because VASP's PAW files here are lighter."}, "values": {"host_band_gap_in_HSE06_eV": 2.26, "stable_charges": [2, 0, -1, -2], "further_charges_may_be_stable": true, "transition_levels": [{"charges": "+2/0", "above_valence_band_eV": 0.04, "below_conduction_band_eV": 2.22}, {"charges": "0/-1", "above_valence_band_eV": 0.3, "below_conduction_band_eV": 1.96}, {"charges": "-1/-2", "above_valence_band_eV": 1.93, "below_conduction_band_eV": 0.33}], "formation_energy_with_fermi_level_at_valence_band_top_eV": {"+2": 1.78, "0": 1.87, "-1": 2.17, "-2": 4.1, "-3": 6.96}, "formation_energy_with_fermi_level_in_mid_gap_eV": 1.04, "growth_for_these_energies": {"favours_the_defect": "most", "chemical_potentials_from_elements_at_0_K_eV": {"Co": -0.38, "Ga": -0.39}, "in_equilibrium_with": ["solid CoP from the Materials Project"]}, "unpaired_electrons": {"+2": 0, "0": 2, "-1": 3, "-2": 2}, "capture_of_a_carrier": {"charge_before": -2, "captures": "hole", "zero_phonon_line_eV": 1.93, "relaxation_energy_eV": 0.22, "mean_phonon_energy_meV": 28, "huang_rhys_factor": 7.8, "classical_barrier_to_nonradiative_capture_eV": 3.42, "emission_peak_if_radiative_eV": 1.72, "emission_width_at_300_K_eV": 0.26}}, "bader_charges": {"method": "Bader's partition of r²SCAN's density in our DFT code, on VASP's structures and spins, in units of e. They are usually much smaller than formal charges.", "by_the_cell's_charge": {"+2": {"guest": 0.36, "atom_that_it_replaces": 0.92, "nearest_neighbours": [{"element": "P", "count": 4, "mean_charge": -0.65, "in_the_perfect_crystal": -0.92}]}, "0": {"guest": 0.56, "atom_that_it_replaces": 0.92, "nearest_neighbours": [{"element": "P", "count": 4, "mean_charge": -0.83, "in_the_perfect_crystal": -0.92}]}, "−1": {"guest": 0.59, "atom_that_it_replaces": 0.92, "nearest_neighbours": [{"element": "P", "count": 4, "mean_charge": -0.89, "in_the_perfect_crystal": -0.92}]}, "−2": {"guest": 0.4, "atom_that_it_replaces": 0.92, "nearest_neighbours": [{"element": "P", "count": 4, "mean_charge": -0.88, "in_the_perfect_crystal": -0.92}]}}}, "second_code": {"method": "Our DFT code repeated the stable states in r²SCAN as single points on VASP's structures and spins, with its own PAW files and its own energies of the elements. It then searched each for a lower electronic state, with the spin free and the atoms held. The structures, the band edges, any change in a larger supercell and any hydrogen-like estimate are taken from the first calculation, so those aren't checked.", "levels_above_valence_band": {"(+2/0)": {"VASP_eV": 0.04, "dft_eV": 0.03, "difference_as_percent_of_the_gap": -0.4}, "(0/−1)": {"VASP_eV": 0.3, "dft_eV": 0.29, "difference_as_percent_of_the_gap": -0.4}, "(−1/−2)": {"VASP_eV": 1.93, "dft_eV": 1.92, "difference_as_percent_of_the_gap": -0.3}}, "formation_energy_from_the_elements_in_mid_gap": {"VASP_eV": 1.07, "dft_eV": 1.05, "difference_as_percent": -1.9}, "search_by_charge": {"+2": "It found no state more than 0.05 eV lower.", "0": "It found no state more than 0.05 eV lower.", "−1": "It found no state more than 0.05 eV lower.", "−2": "It found no state more than 0.05 eV lower."}}}, "HSE06": {"method": {"name": "HSE06 supercell at one k-point, with the atoms relaxed from where r²SCAN left them after a search in PBEsol, and corrected for its size, with r²SCAN's changes of energy in a larger supercell of 128 atoms", "program": "Our DFT code, after the semilocal runs in VASP 6.6.1, with our own scripts for the search, the relaxations and the size correction", "known_error": "As it's run here, against 45 measured levels of 3d metals on a site (19 in Si or Ge), this method was 0.18 eV off on average, or 16% of the gap (101% at worst), where guessing mid-gap is 24% off. Any that it didn't find in the gap (7) count as at its edge. That missed our pass mark, since it often mistook the change from one guest to another. As it's run here, 30 levels of 3d metals were 0.18 eV from measured ones on average, or 21% of their mean depth. Any that it didn't find in the gap (5) count as at its edge. The tests of the method as it's run here weren't blind: the calculation, and our rules for which values count, were refined after results on those cases had been seen, though nothing was fitted to them."}, "values": {"host_band_gap_eV": 2.26, "stable_charges": [0, -1, -2], "transition_levels": [{"charges": "0/-1", "above_valence_band_eV": 0.25, "below_conduction_band_eV": 2.01, "doubt": "Its hole may be widely spread, which in so small a cell makes it too deep"}, {"charges": "-1/-2", "above_valence_band_eV": 2.22, "below_conduction_band_eV": 0.04}]}}, "DD-RSH-CAM": {"method": {"name": "DD-RSH-CAM supercell at one k-point, with the atoms relaxed from where r²SCAN left them after a search in PBEsol, and corrected for its size, with r²SCAN's changes of energy in a larger supercell of 128 atoms", "program": "Our DFT code, after the semilocal runs in VASP 6.6.1, with our own scripts for the search, the relaxations and the size correction", "known_error": "As it's run here, against 42 measured levels of 3d metals on a site (19 in Si or Ge), this method was 0.23 eV off on average, or 19% of the gap (89% at worst), where guessing mid-gap is 24% off. Any that it didn't find in the gap (7) count as at its edge. That missed our pass mark, since it often mistook the change from one guest to another. It gave no value for 3 more. As it's run here, 27 levels of 3d metals were 0.44 eV from measured ones on average, or 51% of their mean depth. We count that as a miss. Any that it didn't find in the gap (7) count as at its edge. It gave no value for 3 more, which may be the harder ones. The tests of the method as it's run here weren't blind: the calculation, and our rules for which values count, were refined after results on those cases had been seen, though nothing was fitted to them."}, "values": {"host_band_gap_eV": 2.31, "stable_charges": [0, -1], "transition_levels": [{"charges": "0/-1", "above_valence_band_eV": 0.27, "below_conduction_band_eV": 2.04, "doubt": "Its hole may be widely spread, which in so small a cell makes it too deep"}]}}}, "agreement": "The functionals r²SCAN, HSE06 and DD-RSH-CAM agree that this defect can turn negative (an acceptor level), but not on whether it can also turn positive (a donor level): in r²SCAN it is stable at a charge of +2, 0, −1 and −2; in HSE06 at 0, −1 and −2; in DD-RSH-CAM at 0 and −1. A level counts here however deep it is, and needn't dope the crystal. Further charges may be stable in r²SCAN. Of the levels that can be compared, (−1/−2) differs most: r²SCAN and HSE06 put it 85% and 98% of the way up their gaps, and differ by 13% of the gap. These results aren't independent: the hybrids start from r²SCAN's structures and spins, or from each other's, and try no other charge, and r²SCAN takes HSE06's band edges.", "formation_energy_from_the_elements_in_mid_gap": {"about": "The guest comes from its element at 0 K, and any atom that it replaces returns to its own, so no compound limits their chemical potentials. The Fermi level is in the middle of HSE06's gap, and each method has its own lowest charge there. The elements have r²SCAN's structures and magnetic orders in each method, but for weak moments and moves worth under 0.05 eV, and any change that r²SCAN found in a larger supercell is added in each. Unless it's noted otherwise, the r²SCAN and rev-vdW-DF2 values are VASP's, shifted by our DFT code's difference from it on single points in r²SCAN. The HSE06 value comes from the same code and supercells as its levels, with no dispersion forces. The rev-vdW-DF2 value comes from single points in VASP on r²SCAN's structures and spins, at each charge within 0.5 eV of the lowest in r²SCAN. HSE06's and rev-vdW-DF2's formation energies haven't been checked against measurements. HSE06's value rests on elemental Co, and a hybrid is poorly suited to a magnetic metal.", "r²SCAN": {"program": "VASP, shifted towards our DFT code", "charge": -1, "energy_eV": 1.05}, "HSE06": {"program": "our DFT code", "charge": -1, "energy_eV": 0.44, "by_charge_with_fermi_level_at_valence_band_top_eV": {"0": 1.33, "−1": 1.57, "−2": 3.79}}, "rev-vdW-DF2": {"program": "VASP, shifted towards our DFT code", "charge": -1, "energy_eV": 1.23}, "agreement": {"on_the_sign": "they agree", "spread_eV": 0.79, "spread_as_percent_of_the_mean_size": 87}}, "explaining_quantities": {"about": "These are for the first supercell, and the charges that came out stable, except those whose energy is only an estimate. Each functional relaxes from the last one's structure, and stops once it's predicted to gain under 8 meV more (16 in r²SCAN, after its first step), so distances may be a few hundredths of an Å off its own minimum, or still the last one's. One k-point can split bonds that should be equal, by as much as 6% for a soft centre in a narrow gap, and so a splitting of that size doesn't show a real distortion. A guest's move off its site may be false too. Orbitals are Kohn–Sham ones at the supercell's one k-point, which misses the band edges, and count from that functional's own valence-band top with no correction for the cell's charge, so they aren't transition levels. The nearest atoms needn't all be bonded.", "host_band_edges_on_r²SCAN's_structure_with_the_mean_potentials_aligned": {"r²SCAN": {"valence_band_top_eV": 0.0, "conduction_band_bottom_eV": 1.85}, "HSE06": {"valence_band_top_eV": -0.25, "conduction_band_bottom_eV": 2.01}}, "host_static_permittivity_in_r²SCAN_principal_values": [11.4, 11.4, 11.4], "r²SCAN": {"moments_and_shares": "within VASP's atomic spheres", "nearest_atoms_of_the_replaced_atom_Å": {"P": [2.36, 2.36, 2.36, 2.36]}, "by_charge": {"+2": {"nearest_atoms_Å": {"P": [2.18, 2.18, 2.19, 2.19]}, "guest_off_its_site_Å": 0.08, "largest_move_of_a_host_atom_Å": 0.23, "the_cell's_moment_μB": 0, "highest_filled_orbital": {"eV": -0.39, "percent_on_the_guest": 15}, "lowest_empty_orbital": {"eV": 0.02, "percent_on_the_guest": 52}}, "0": {"nearest_atoms_Å": {"P": [2.27, 2.27, 2.27, 2.27]}, "guest_off_its_site_Å": 0.02, "largest_move_of_a_host_atom_Å": 0.11, "the_cell's_moment_μB": 2, "moment_on_the_guest_μB": 1.87, "highest_filled_orbital": {"eV": -0.16, "percent_on_the_guest": 28}, "lowest_empty_orbital": {"eV": 0.33, "percent_on_the_guest": 22}}, "-1": {"nearest_atoms_Å": {"P": [2.27, 2.27, 2.27, 2.27]}, "guest_off_its_site_Å": 0.04, "largest_move_of_a_host_atom_Å": 0.12, "the_cell's_moment_μB": 3, "moment_on_the_guest_μB": 2.12, "highest_filled_orbital": {"eV": 0.27, "percent_on_the_guest": 21}, "lowest_empty_orbital": {"eV": 1.46, "percent_on_the_guest": 74}}, "-2": {"nearest_atoms_Å": {"P": [2.23, 2.23, 2.26, 2.26]}, "guest_off_its_site_Å": 0.11, "largest_move_of_a_host_atom_Å": 0.17, "the_cell's_moment_μB": 2, "moment_on_the_guest_μB": 1.65, "highest_filled_orbital": {"eV": 0.97, "percent_on_the_guest": 75}, "lowest_empty_orbital": {"eV": 2.17, "percent_on_the_guest": 65}}}}, "HSE06": {"moments_and_shares": "Hirshfeld's and Voronoi's, in our DFT code", "nearest_atoms_of_the_replaced_atom_Å": {"P": [2.36, 2.36, 2.36, 2.36]}, "by_charge": {"0": {"nearest_atoms_Å": {"P": [2.32, 2.32, 2.33, 2.33]}, "guest_off_its_site_Å": 0.02, "largest_move_of_a_host_atom_Å": 0.06, "the_cell's_moment_μB": 2, "moment_on_the_guest_μB": 2.34, "highest_filled_orbital": {"eV": -0.24, "percent_on_the_guest": 3}, "lowest_empty_orbital": {"eV": 0.42, "percent_on_the_guest": 9}}, "-1": {"nearest_atoms_Å": {"P": [2.31, 2.31, 2.32, 2.32]}, "guest_off_its_site_Å": 0.03, "largest_move_of_a_host_atom_Å": 0.06, "the_cell's_moment_μB": 3, "moment_on_the_guest_μB": 2.46, "highest_filled_orbital": {"eV": 0.06, "percent_on_the_guest": 6}, "lowest_empty_orbital": {"eV": 2.42, "percent_on_the_guest": 43}}, "-2": {"nearest_atoms_Å": {"P": [2.26, 2.27, 2.29, 2.29]}, "guest_off_its_site_Å": 0.11, "largest_move_of_a_host_atom_Å": 0.13, "the_cell's_moment_μB": 2, "moment_on_the_guest_μB": 1.82, "highest_filled_orbital": {"eV": 0.81, "percent_on_the_guest": 56}, "lowest_empty_orbital": {"eV": 2.76, "percent_on_the_guest": 1}}}}, "DD-RSH-CAM": {"moments_and_shares": "Hirshfeld's and Voronoi's, in our DFT code", "nearest_atoms_of_the_replaced_atom_Å": {"P": [2.36, 2.36, 2.36, 2.36]}, "by_charge": {"0": {"nearest_atoms_Å": {"P": [2.36, 2.36, 2.38, 2.38]}, "guest_off_its_site_Å": 0.02, "largest_move_of_a_host_atom_Å": 0.04, "the_cell's_moment_μB": 2, "moment_on_the_guest_μB": 2.7, "highest_filled_orbital": {"eV": -0.19, "percent_on_the_guest": 2}, "lowest_empty_orbital": {"eV": 0.5, "percent_on_the_guest": 4}}, "-1": {"nearest_atoms_Å": {"P": [2.36, 2.36, 2.37, 2.37]}, "guest_off_its_site_Å": 0.03, "largest_move_of_a_host_atom_Å": 0.03, "the_cell's_moment_μB": 3, "moment_on_the_guest_μB": 2.75, "highest_filled_orbital": {"eV": 0.03, "percent_on_the_guest": 4}, "lowest_empty_orbital": {"eV": 2.77, "percent_on_the_guest": 3}}}}}, "structure": {"host": {"relaxed_in": "r²SCAN", "relaxed_by": "our DFT code", "cell": {"a": 5.452}, "sites": [["Ga", "4a", 0, 0, 0], ["P", "4c", 0.25, 0.25, 0.25]], "starting_structure": "a measured one from the Crystallography Open Database"}, "defect_in_r²SCAN": {"supercell_vectors_Å": [[-8.178, 0.0, 8.178], [0.0, 8.178, 8.178], [-8.178, 8.178, 0.0]], "the_16_nearest_atoms_from_the_guest_by_charge_Å": {"+2": [["P", -1.23, 1.32, -1.23], ["P", 1.22, 1.34, 1.22], ["P", 1.3, -1.19, -1.31], ["P", -1.31, -1.19, 1.3], ["Ga", 2.73, -2.63, 0.03], ["Ga", 0.02, -2.63, 2.73], ["Ga", -2.74, -2.63, -0.04], ["Ga", -0.04, -2.63, -2.74], ["Ga", 2.7, 0.07, 2.7], ["Ga", -2.72, 0.07, -2.72], ["Ga", 2.74, 0.13, -2.75], ["Ga", -2.75, 0.13, 2.74], ["Ga", -2.71, 2.8, 0.04], ["Ga", -0.06, 2.81, 2.71], ["Ga", 2.71, 2.81, -0.06], ["Ga", 0.04, 2.8, -2.72]], "0": [["P", 1.29, -1.33, -1.31], ["P", -1.3, -1.33, 1.3], ["P", 1.3, 1.33, 1.3], ["P", -1.31, 1.32, -1.31], ["Ga", 2.69, 0.04, -2.7], ["Ga", -2.7, 0.04, 2.69], ["Ga", 2.7, 0.06, 2.7], ["Ga", 2.71, -2.69, -0.01], ["Ga", -2.72, -2.69, 0.0], ["Ga", -0.01, -2.7, 2.72], ["Ga", 0.0, -2.69, -2.73], ["Ga", -2.71, 0.06, -2.71], ["Ga", 2.7, 2.75, 0.01], ["Ga", 0.01, 2.75, 2.7], ["Ga", -2.71, 2.74, -0.03], ["Ga", -0.03, 2.74, -2.71]], "-1": [["P", 1.32, -1.28, -1.32], ["P", -1.33, -1.28, 1.32], ["P", 1.29, 1.34, 1.29], ["P", -1.3, 1.34, -1.3], ["Ga", 2.71, -2.67, -0.02], ["Ga", -0.02, -2.67, 2.71], ["Ga", 0.02, -2.67, -2.72], ["Ga", -2.72, -2.67, 0.01], ["Ga", 2.7, 0.07, 2.7], ["Ga", -2.7, 0.07, -2.7], ["Ga", 2.71, 0.03, -2.71], ["Ga", -2.71, 0.03, 2.71], ["Ga", 0.01, 2.74, 2.7], ["Ga", 2.7, 2.74, 0.01], ["Ga", -2.7, 2.74, -0.02], ["Ga", -0.02, 2.74, -2.7]], "-2": [["P", 1.34, 1.18, 1.34], ["P", -1.33, 1.2, -1.33], ["P", -1.25, -1.37, 1.29], ["P", 1.29, -1.37, -1.25], ["Ga", -2.69, 2.58, -0.03], ["Ga", -0.03, 2.58, -2.69], ["Ga", 0.06, 2.58, 2.71], ["Ga", 2.72, 2.58, 0.06], ["Ga", -2.67, -0.15, 2.7], ["Ga", 2.7, -0.15, -2.67], ["Ga", -2.7, -0.07, -2.7], ["Ga", -2.66, -2.78, 0.07], ["Ga", 2.72, -0.07, 2.72], ["Ga", 0.08, -2.78, -2.66], ["Ga", -0.04, -2.78, 2.69], ["Ga", 2.69, -2.79, -0.04]]}}}, "notes": {"on all the methods": ["Charges from +2 to −4 were calculated, in a supercell of 54 atoms whose images lie 11.6 Å apart. There, at one mean-value k-point, away from Γ, VASP relaxed 53 defect structures with PBEsol, and then, with r²SCAN, the best at each charge that the defect held. A relaxation stops, often at its first step in the second functional, once it is predicted to gain under 4 meV more in the first or 8 meV in the second (16 after its first step), and that gain is counted. One that runs out of steps may have up to 50 meV left. The size correction (after Kumagai and Oba) uses a static permittivity of 11.4. Of the structures in PBEsol, 20 began from random distortions, at charges of +2, +1, 0, −1 and −2. Where PBEsol left other forms near the best there, the lowest few were relaxed in r²SCAN too. That stage found no clearly lower state that is counted.", "An electron that might trap itself beside it wasn't sought.", "Only the nearest neighbours are listed, so longer bonds may be left out.", "Every value leaves out spin–orbit coupling, which in r²SCAN narrows the host's gap by 0.03 eV (1%).", "The host was relaxed with its symmetry kept. On a coarser k-mesh that both codes took, VASP's gap with the supercell's PAW files differs from our DFT code's in HSE06 by +0.000 eV (+0.0%), and in DD-RSH-CAM by +0.011 eV (+0.5%).", "DD-RSH-CAM's share of exact exchange comes from the electronic permittivity in r²SCAN, and wasn't made self-consistent. Fitted to the screening in the random-phase approximation on r²SCAN's bands, its inverse range is 1.25 Å⁻¹.", "The search can still miss a lower structure. In 91 settled defects of a random sample, twelve further random starting structures at each charge that they held lowered the least energy at some Fermi level by over 0.1 eV in 11, in r²SCAN's first supercell. The median of those falls was 0.4 eV (17% of the gap), and the largest 1.9 eV. Counting unstable charges too, 27 of 424 states fell by over 0.1 eV. This record's values include no such further random structures.", "To scale any error here, 0.1 eV is 4.4% of this crystal's gap in HSE06. The tests and other runs of ours that the methods' notes cite mostly used earlier builds of the programs."], "on r²SCAN": ["Aligned by the mean electrostatic potential, HSE06's valence-band top lies 0.25 eV below r²SCAN's, and its conduction-band bottom 0.16 eV above r²SCAN's, whose gap is 1.85 eV with the supercell's settings. Unless it is said below, a deep level stays put while those edges move, so its depth changes by that edge's shift.", "With r²SCAN, VASP also relaxed the states that are stable or nearly so in a larger supercell, of 128 atoms whose images lie 15.4 Å apart, and corrected them likewise. That changed their energies by −0.15 eV at +2, +0.02 eV at +1, +0.10 eV at 0, +0.01 eV at −1 and +0.08 eV at −2. The results include those changes, while the structures and the relaxation that follows a capture are the first cell's. Any other charge takes the change of the nearest one that was repeated. Counting from the valence-band top, the first cell alone gave (0/−1) at 0.40 eV; (−1/−2) at 1.86 eV. A still larger cell might move (+2/0) by up to as much again, either way.", "The level (+2/0) takes more than one electron at once, and there the charge +1 lies at most 0.04 eV higher (which is what a free hole adds to the charge of 0), so the size of any negative U isn't known. At a charge of 0 the hole has a wide orbital made of the band's own states, so that hole's energy is counted from the valence-band top, and moves with it from r²SCAN to HSE06.", "At a charge of 0, with two unpaired electrons and 86% of the atoms' spin on one Co, it has 4 P at 2.27 Å, where Ga had 4 P at 2.36 Å. At a charge of −1, with three unpaired electrons and 84% of the atoms' spin on one Co, it has 4 P at 2.27 Å, where Ga had 4 P at 2.36 Å. At a charge of +2, it has 4 P at 2.19 Å, where Ga had 4 P at 2.36 Å. At a charge of −2, with two unpaired electrons and 90% of the atoms' spin on one Co, it has 4 P at 2.25 Å, where Ga had 4 P at 2.36 Å.", "At a charge of −2 the defect can capture a hole from the valence-band top, which frees 1.93 eV. The atoms then move, by 2.1 amu^½ Å in mass-weighted distance, and give 0.22 eV to phonons, so the emission peaks at 1.72 eV. Of that relaxation, 0.02 eV is the correction for the cell's size, mostly for the ions' polarisation beyond it. The motion and its forces are only those within the cell. By the forces that set off that motion, the phonons' mean energy is 28 meV, and so the Huang–Rhys factor is 7.8. That makes the band 0.18 eV wide at half its height in the cold, and 0.26 eV at 300 K. The two states' parabolas cross 3.4 eV up, which is the classical barrier to capture without light. Any error in HSE06's gap passes into these energies. Stiff modes rule the phonons' mean energy, so the Huang–Rhys factor is a lower bound. This isn't the light of a transition within Co's own d or f shells, which wasn't calculated. In our tests of an earlier version of this method in GaN, emission peaks were 0.15 to 0.9 eV too low, or 4 to 26% of its gap.", "Where Co has a partly filled d or f shell, its levels are less sure, since r²SCAN misplaces such a shell. That near the valence-band top, and at so high a charge, (+2/0) may not lie in the gap at all, given the error of the correction for the cell's size.", "These further numbers aren't settled. A state at a charge of +1 isn't counted, since a carrier is too loosely held for this method to be trusted on its energy. If it is counted, then by r²SCAN's own states, at +2, +1, 0, −1, −2, −3 and −4, (+1/0) lies 0.13 eV above the valence-band top. A carrier in a wide orbital is counted from its band edge there, and moves with it from r²SCAN to HSE06. The energy of so spread a hole depends on the cell. At its one k-point, the perfect crystal's highest filled level lies 0.12 eV below the valence-band top.", "The charge +1 came out stable among r²SCAN's own states, so the level that skips it may be false.", "With the Fermi level at the valence-band top, the formation energy is 10.12 eV at a charge of −4. By these runs that charge is never stable, and in a larger cell the defect may not keep it.", "With the Fermi level less than 0.21 eV below the conduction-band bottom its energy is below zero, so it would form until it had pushed the Fermi level back.", "The chemical potentials rest on energies at 0 K in r²SCAN, by our DFT code, of the elements, the host and any competing phases, each relaxed within its symmetry and searched for lower magnetic states in small cells. Those phases were picked from lists of known and predicted crystals by earlier calculations and learned potentials' estimates, so one may have been missed. Unmeasured cells that seem to be only the host with a little of the guest weren't counted.", "The formation energy depends only on the difference between the two chemical potentials, and other pairs may give the same."], "on HSE06": ["Our DFT code then relaxed the perfect cell and seven of the defect's structures in HSE06, on the same lattice. The perfect cell's atoms hardly moved. The valence-band top is the perfect cell's highest level, moved by HSE06's step from its k-point to the true top, and the gap of 2.3 eV is HSE06's by our DFT code.", "A carrier is widely spread in the hybrid. In so small a cell such a hole's exchange with itself and the size correction tend to make its level too deep, and it may really be shallow.", "At each structure's end our DFT code searched for a lower electronic state, with the net spin free. The atoms were held in that search, so it can miss a state that is lower only once they have moved. At a charge of +2 it found a state 0.16 eV lower, with a net moment of 0.0 μB, which isn't counted, since a carrier is in a band or a wide orbital there, which gains too much by exchange with itself in so small a cell.", "With r²SCAN, VASP also relaxed the states that are stable or nearly so in a larger supercell, of 128 atoms whose images lie 15.4 Å apart, and corrected them likewise. That changed their energies by −0.15 eV at +2, +0.02 eV at +1, +0.10 eV at 0, +0.01 eV at −1 and +0.08 eV at −2. HSE06 wasn't run in that cell, and its energies at those charges are given the same changes. A still larger cell might move a level by up to as much again, either way. Any other charge takes the change of the nearest one that was repeated.", "As the Fermi level rises through the gap, the defect's charge goes from 0 to −1, then −2. (0/−1) lies 0.25 eV above the valence-band top and 2.01 eV below the conduction-band bottom. (−1/−2) lies 2.22 eV above the valence-band top and 0.04 eV below the conduction-band bottom. No positive state was found to be stable in the gap.", "Counting from the valence-band top, the study from r²SCAN's energies, in the same gap, has (+2/0) at 0.04 eV; (0/−1) at 0.30 eV; (−1/−2) at 1.93 eV.", "At a charge of 0, with two unpaired electrons and 80% of the atoms' spin on one Co, it has 4 P at 2.32 Å, where Ga had 4 P at 2.36 Å. At a charge of −1, with three unpaired electrons and 82% of the atoms' spin on one Co, it has 4 P at 2.31 Å, where Ga had 4 P at 2.36 Å. At a charge of −2, with two unpaired electrons and 90% of the atoms' spin on one Co, it has 4 P at 2.26 to 2.29 Å, where Ga had 4 P at 2.36 Å.", "The defect's own relaxation in HSE06 gained 0.01 eV at +2, 0.05 eV at 0, 0.07 eV at −1, 0.02 eV at −2, 0.03 eV at −3 and 0.01 eV at −4. At a charge of 0 a carrier has a wide orbital, which in so small a cell gains up to 0.12 eV too much by exchange with itself, so it may be bound that much less.", "The following capture's numbers are only for information, and aren't settled, since a carrier has a wide orbital, which so small a cell confines. At a charge of 0 the defect can capture an electron from the conduction-band bottom, which frees 2.01 eV. The atoms then move, by 0.9 amu^½ Å in mass-weighted distance, and give 0.09 eV to phonons, so the emission peaks at 1.92 eV. Of that relaxation, 0.03 eV is the correction for the cell's size, mostly for the ions' polarisation beyond it. The motion and its forces are only those within the cell. They relax too little within the cell for the phonons' energy to be told from noise, but by a classical estimate the band is 0.16 eV wide at half its height at 300 K. As it came, that energy is 36 meV, for a Huang–Rhys factor of 2.6, which is only for information. The two states' parabolas cross 9.8 eV up, which is the classical barrier to capture without light. Any error in HSE06's gap passes into these energies.", "Where Co has a partly filled d or f shell, its levels are less sure, since its starting structures and spins come from semilocal functionals, and a hybrid too can misplace such a shell. That near the conduction-band bottom, and at so high a charge, (−1/−2) may not lie in the gap at all, given the error of the correction for the cell's size.", "These further numbers aren't settled. A state at a charge of +1 isn't counted, since a carrier is held only weakly or loosely, and a distortion that wasn't calculated might trap it. If it is counted, then by HSE06's own states, at +2, +1, 0, −1, −2, −3 and −4, the uncounted state at a charge of +1 misses being stable by 0.18 eV. The energy of so spread a hole depends on the cell. At its one k-point, the perfect crystal's highest filled level lies 0.18 eV below the valence-band top, and the hole gains up to 0.12 eV by exchange with itself."], "on DD-RSH-CAM": ["Our DFT code then relaxed the perfect cell and seven of the defect's structures in DD-RSH-CAM, on the same lattice. The perfect cell's atoms hardly moved. The valence-band top is the perfect cell's highest level, moved by DD-RSH-CAM's step from its k-point to the true top, and the gap of 2.3 eV is DD-RSH-CAM's by our DFT code. DD-RSH-CAM's share of exact exchange falls from 100% at short range to 11% at long range, which is the inverse of the crystal's electronic permittivity, and is half way between at 0.4 Å.", "A carrier is widely spread in the hybrid. In so small a cell such a hole's exchange with itself and the size correction tend to make its level too deep, and it may really be shallow.", "At each structure's end our DFT code searched for a lower electronic state, with the net spin free. The atoms were held in that search, so it can miss a state that is lower only once they have moved. At a charge of −2 it found a state 0.04 eV lower, with a net moment of 2.0 μB, which isn't counted, since a carrier is in a band or a wide orbital there, which gains too much by exchange with itself in so small a cell.", "With r²SCAN, VASP also relaxed the states that are stable or nearly so in a larger supercell, of 128 atoms whose images lie 15.4 Å apart, and corrected them likewise. That changed their energies by −0.15 eV at +2, +0.02 eV at +1, +0.10 eV at 0, +0.01 eV at −1 and +0.08 eV at −2. DD-RSH-CAM wasn't run in that cell, and its energies at those charges are given the same changes. A still larger cell might move a level by up to as much again, either way. Any other charge takes the change of the nearest one that was repeated.", "As the Fermi level rises through the gap, the defect's charge goes from 0 to −1. (0/−1) lies 0.27 eV above the valence-band top and 2.04 eV below the conduction-band bottom. No positive state was found to be stable in the gap.", "Counting from the valence-band top, the study from r²SCAN's energies, in HSE06's gap of 2.3 eV, has (+2/0) at 0.04 eV; (0/−1) at 0.30 eV; (−1/−2) at 1.93 eV. That puts (+2/0) 2.22 eV, (0/−1) 1.96 eV and (−1/−2) 0.33 eV below HSE06's conduction-band bottom.", "At a charge of 0, with two unpaired electrons and 79% of the atoms' spin on one Co, it has 4 P at 2.37 Å, where Ga had 4 P at 2.36 Å. At a charge of −1, with three unpaired electrons and 92% of the atoms' spin on one Co, it has 4 P at 2.36 Å, where Ga had 4 P at 2.36 Å.", "In DD-RSH-CAM some of the charge is in a band at a charge of +2, −3 and −4, so those are left out.", "The defect's own relaxation in DD-RSH-CAM gained 0.23 eV at 0, 0.23 eV at −1 and 0.09 eV at −2. At a charge of 0 a carrier has a wide orbital, which in so small a cell gains up to 0.19 eV too much by exchange with itself, so it may be bound that much less.", "The following capture's numbers are only for information, and aren't settled, since a carrier has a wide orbital, which so small a cell confines. At a charge of 0 the defect can capture an electron from the conduction-band bottom, which frees 2.04 eV. The atoms then move, by 0.7 amu^½ Å in mass-weighted distance, and give 0.07 eV to phonons, so the emission peaks at 1.97 eV. Of that relaxation, 0.03 eV is the correction for the cell's size, mostly for the ions' polarisation beyond it. The motion and its forces are only those within the cell. They relax too little within the cell for the phonons' energy to be told from noise, but by a classical estimate the band is 0.14 eV wide at half its height at 300 K. As it came, that energy is 37 meV, for a Huang–Rhys factor of 1.9, which is only for information. The two states' parabolas cross 13.8 eV up, which is the classical barrier to capture without light. Any error in DD-RSH-CAM's gap passes into these energies.", "Where Co has a partly filled d or f shell, its levels are less sure, since its starting structures and spins come from semilocal functionals, and a hybrid too can misplace such a shell.", "These further numbers aren't settled. A state at a charge of +1 isn't counted, since a carrier is held only weakly or loosely, and a distortion that wasn't calculated might trap it. If it is counted, then by DD-RSH-CAM's own states, at +2, +1, 0, −1, −2, −3 and −4, the uncounted state at a charge of +1 misses being stable by 0.16 eV. The energy of so spread a hole depends on the cell. At its one k-point, the perfect crystal's highest filled level lies 0.17 eV below the valence-band top, and the hole gains up to 0.19 eV by exchange with itself."]}, "run_times": ["HSE06 single point, with a search for lower states, in our DFT code (54 atoms): 11 s on one H100.", "HSE06 relaxation, with a search for lower states, in our DFT code, 3 runs (54 atoms): 16 to 27 s each on one H100.", "HSE06 band edges of the host in our DFT code (2 atoms): 7 s on 16 vCPUs (AMD EPYC).", "HSE06 relaxation, with a search for lower states, in our DFT code, 5 runs (54 atoms): 16 to 37 s each on one H200.", "DD-RSH-CAM single point, with a search for lower states, in our DFT code, 2 runs (54 atoms): 19 to 25 s each on one H200.", "DD-RSH-CAM relaxation, with a search for lower states, in our DFT code (54 atoms): 13 s on one H100.", "DD-RSH-CAM band edges of the host in our DFT code (2 atoms): 9 s on 16 vCPUs (AMD EPYC).", "DD-RSH-CAM relaxation, with a search for lower states, in our DFT code, 7 runs (54 atoms): 36 to 93 s each on one H200.", "HSE06 single point, with a search for lower states, in our DFT code (54 atoms): 18 s on one H200.", "HSE06 single point of a reference in our DFT code, 2 runs (2 to 4 atoms): 28 to 239 s each on 8 vCPUs (AMD EPYC).", "r²SCAN single point, with a search for lower states, in our DFT code, 5 runs (54 atoms): 47 to 77 s each on 8 vCPUs (AMD EPYC).", "r²SCAN single point of a reference in our DFT code, 2 runs (2 to 4 atoms): 4 to 28 s each on 8 vCPUs (AMD EPYC)."]}